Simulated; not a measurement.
{"formula": "HgZnS2", "space_group": "Pnma", "property": "electric field gradients and quadrupole couplings", "method": {"name": "r²SCAN+rVV10", "program": "dft", "known_error": "These runs use's own PAW data, which differ from the ground state's."}, "notes": ["The gradients are for atoms at rest. Vzz is the tensor's principal value of largest size. A coupling is the size of eQVzz/h, for the isotope's tabulated quadrupole moment Q (Stone, IAEA, INDC(NDS)-0833, 2021). A site's number counts its element's sites in the structure's order.", "Spin–orbit coupling is left out, which can move the gradients at and beside Hg. In our tests it moved some heavy elements' by next to nothing, and Bi's in Bi₂Se₃ by over half.", "We haven't compared a gradient at Hg with measurement, so the known error doesn't cover it.", "The remaining notes are on the crystal's structure and ground state.", "Without spin–orbit coupling, a narrow gap in r²SCAN+rVV10 of a compound of Sb, Te, Hg or Tl can be too wide as well as too narrow."], "caution": "The crystal's structure or ground state is in some doubt; see the notes after the results.", "values": {"sites": {"Hg": {"Vzz_1e21_V_per_m2": 53.9, "asymmetry": 0.51, "Vzz_axis": "at 81° to its shortest bond (to S)", "isotope": "201Hg", "quadrupole_coupling_size_MHz": 505, "highest_NQR_line_MHz": 263}, "Zn": {"Vzz_1e21_V_per_m2": 2.24, "asymmetry": 0.64, "isotope": "67Zn", "quadrupole_coupling_size_MHz": 6.6, "highest_NQR_line_MHz": 1.85}, "S1": {"Vzz_1e21_V_per_m2": -2.25, "asymmetry": 0.08, "isotope": "33S", "quadrupole_coupling_size_MHz": 3.78, "highest_NQR_line_MHz": 1.89}, "S2": {"Vzz_1e21_V_per_m2": 8.05, "asymmetry": 0.78, "isotope": "33S", "quadrupole_coupling_size_MHz": 13.5, "highest_NQR_line_MHz": 7.4}}}, "structure": {"cell": {"a": 6.487, "b": 3.825, "c": 14.087}, "sites": [["Hg", "4c", 0.1294, 0.25, 0.1201], ["Zn", "4c", 0.3162, 0.25, 0.8454], ["S", "4c", 0.1682, 0.25, 0.692], ["S", "4c", 0.2722, 0.25, 0.431]], "relaxed_in": "r²SCAN+rVV10", "starting_structure": "a calculated one from the Alexandria database"}, "ground_state": {"method": "r²SCAN+rVV10", "program": "dft", "energy_above_hull_meV_per_atom": 81, "magnetic_order": "none"}, "notes_on_the_results": {"notes": ["The remaining notes are on the crystal's structure and ground state.", "Another structure of this formula, one built by analogy in space group P-4m2, lies 44 meV per atom below the crystal."]}, "run_times": {"this_property": ["r²SCAN+rVV10 single point with electric field gradients (16 atoms, 112 k-points): 45 s on 4 vCPUs (Intel Xeon)."]}}